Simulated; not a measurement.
{"material": "amorphous Nb₀.₆Ta₀.₄O₂.₅ on Ge", "family": "amorphous insulators on silicon, germanium and other cubic channels", "design": {"channel": "Ge", "host": "Nb", "guest": "Ta", "share": 0.4, "nitrogen": 0}, "what": "one periodic stack of amorphous Nb₀.₆Ta₀.₄O₂.₅ and Ge(001), with two interfaces", "formula": "Nb20Ta14Ge88O101", "method": "A stack is periodic, with two abrupt interfaces on Ge(001), and has no native oxide, interlayer, hydrogen or fixed charge. The insulator has just enough extra anions to take the electrons of the faces' cut bonds. The insulator was melted and quenched between the faces by the learned potential PET-MAD, with every mass set to 25 u, under restraints that keep the channel whole, its back bonds free of anions, the anions apart and the film unpolarised. Then r²SCAN relaxed it for up to about eight steps at one k-point, with the channel's inner planes held, and lined up the two sides by the potentials at their atoms. The insulator's edges are medians over 6 cells of the glass alone, which PET-MAD quenched and r²SCAN relaxed. They are from PBE0 with 1/ε∞ of exact exchange, in one snapshot of PET-MAD's zero-point and 300 K vibrations. The channel's edges are HSE06's at r²SCAN's lattice, with the valence edge raised as spin–orbit coupling raises r²SCAN's. The code is our DFT code, but for the channel's lattice and spin–orbit shift and the glass's ε∞, which are VASP's.", "check_against_measurements": {"summary": "This method failed its check, against internal photoemission from one group on 12 channels and photoemission from seven groups on silicon. Between channels, a change in the insulator's conduction edge over the channel's valence edge was 0.68 eV off (root mean square), where 0.5 was allowed and predicting no change gives 0.70. A change of insulator was 0.69 eV off for electrons, against 0.64, and 0.87 for holes, against 0.92. Without silica, both were about twice as far off as predicting no change. Against internal photoemission, the conduction edges of insulators other than silica lay 0.5 eV too low on silicon, on average, and 0.5 eV too high on germanium. Barriers for holes were 0.7 eV too high on average, and Al₂O₃'s and HfO₂'s on silicon 0.9 to 2.3 eV too high. Nine of the alloy channels weren't compared, SiGe among them. The channel's gap, which the barrier for electrons subtracts, is unchecked, as are the density, the permittivity and the bonds.", "properties": {}}, "caveats": ["The potential feels no long-range field, and it sets where the ions near the interface end up, and so the interface's dipole. Melting eight pairs again in r²SCAN moved their mean barriers by up to 0.7 eV, and the standard errors leave that out.", "A stack has a gap if r²SCAN gives it over 0.3 eV at its one k-point. The others are averaged in, and the mean is unsound if they are the majority.", "By our own rule, a cell is partly crystallised if its cations' strongest Bragg peak is over half a perfect crystal's. Glassy ones have 0.15 to 0.4 of it, and some lie between.", "The hybrid's gaps of these glasses can miss those of real films by about 2 eV either way. Silica's is 9.9 eV against a measured 8.9 (Afanas'ev and Stesmans, 2000)."], "this_stack": {"electron_barrier_ev": 0.69, "hole_barrier_ev": 3.747, "r2scan_gap_at_one_k_point_ev": 0.746}, "mean_of_all_stacks": {"electron_barrier_ev": 1.093, "hole_barrier_ev": 3.344, "percent_with_a_gap": 100.0}, "partly_crystallised": false, "strongest_bragg_peak_of_the_cations": 0.219, "mean_atom_of_the_channel_faces": {"bonds_to_insulator_anions": 2.062, "bonds_to_insulator_cations": 0.0, "bonds_along_the_face": 0.0, "share_with_under_four_bonds": 0.0}, "largest_force_left_ev_angstrom": 0.438, "quench_ps": 14.4, "structure_from_learned_potential": {"lattice_angstrom": [[11.361, 0.0, 0.0], [0.0, 11.361, 0.0], [0.0, 0.0, 34.881]], "sites_fractional": [["Ge", 0.0177, 0.0235, 0.413], ["Ge", 0.2328, 0.2268, 0.4101], ["Ge", 0.9623, 0.4814, 0.4169], ["Ge", 0.2857, 0.7849, 0.4096], ["Ge", 0.4766, 0.0011, 0.4059], ["Ge", 0.7624, 0.2765, 0.4075], ["Ge", 0.5351, 0.5184, 0.406], ["Ge", 0.7285, 0.7368, 0.405], ["Ge", 0.1172, 0.3797, 0.3731], ["Ge", 0.3656, 0.1294, 0.3634], ["Ge", 0.127, 0.8797, 0.3704], ["Ge", 0.3819, 0.6303, 0.3698], ["Ge", 0.6383, 0.3854, 0.3622], ["Ge", 0.8734, 0.1255, 0.3704], ["Ge", 0.6165, 0.8803, 0.3672], ["Ge", 0.8798, 0.6251, 0.3679], ["Ge", 0.0017, 0.2516, 0.3284], ["Ge", 0.2466, 0.9987, 0.3251], ["Ge", 0.0041, 0.7534, 0.3277], ["Ge", 0.2495, 0.4988, 0.3301], ["Ge", 0.5022, 0.2538, 0.3264], ["Ge", 0.751, 0.0005, 0.328], ["Ge", 0.4995, 0.7517, 0.3258], ["Ge", 0.7591, 0.509, 0.3234], ["Ge", 0.125, 0.125, 0.285], ["Ge", 0.375, 0.375, 0.285], ["Ge", 0.125, 0.625, 0.285], ["Ge", 0.375, 0.875, 0.285], ["Ge", 0.625, 0.125, 0.285], ["Ge", 0.875, 0.375, 0.285], ["Ge", 0.625, 0.625, 0.285], ["Ge", 0.875, 0.875, 0.285], ["Ge", 0.0, 0.0, 0.2443], ["Ge", 0.25, 0.25, 0.2443], ["Ge", 0.0, 0.5, 0.2443], ["Ge", 0.25, 0.75, 0.2443], ["Ge", 0.5, 0.0, 0.2443], ["Ge", 0.75, 0.25, 0.2443], ["Ge", 0.5, 0.5, 0.2443], ["Ge", 0.75, 0.75, 0.2443], ["Ge", 0.125, 0.375, 0.2036], ["Ge", 0.375, 0.125, 0.2036], ["Ge", 0.125, 0.875, 0.2036], ["Ge", 0.375, 0.625, 0.2036], ["Ge", 0.625, 0.375, 0.2036], ["Ge", 0.875, 0.125, 0.2036], ["Ge", 0.625, 0.875, 0.2036], ["Ge", 0.875, 0.625, 0.2036], ["Ge", 0.0, 0.25, 0.1628], ["Ge", 0.25, 0.0, 0.1628], ["Ge", 0.0, 0.75, 0.1628], ["Ge", 0.25, 0.5, 0.1628], ["Ge", 0.5, 0.25, 0.1628], ["Ge", 0.75, 0.0, 0.1628], ["Ge", 0.5, 0.75, 0.1628], ["Ge", 0.75, 0.5, 0.1628], ["Ge", 0.125, 0.125, 0.1221], ["Ge", 0.375, 0.375, 0.1221], ["Ge", 0.125, 0.625, 0.1221], ["Ge", 0.375, 0.875, 0.1221], ["Ge", 0.625, 0.125, 0.1221], ["Ge", 0.875, 0.375, 0.1221], ["Ge", 0.625, 0.625, 0.1221], ["Ge", 0.875, 0.875, 0.1221], ["Ge", 0.9946, 0.0019, 0.0802], ["Ge", 0.2455, 0.2501, 0.0824], ["Ge", 0.9984, 0.5013, 0.084], ["Ge", 0.25, 0.7496, 0.0821], ["Ge", 0.5056, 0.0018, 0.0791], ["Ge", 0.7431, 0.2521, 0.0793], ["Ge", 0.5011, 0.5048, 0.0817], ["Ge", 0.7488, 0.7541, 0.0789], ["Ge", 0.1164, 0.3752, 0.0446], ["Ge", 0.3722, 0.1328, 0.0413], ["Ge", 0.1174, 0.8651, 0.0421], ["Ge", 0.383, 0.6333, 0.0416], ["Ge", 0.6189, 0.3866, 0.038], ["Ge", 0.8614, 0.1184, 0.0389], ["Ge", 0.6424, 0.8907, 0.0346], ["Ge", 0.8834, 0.6241, 0.0421], ["Ge", 0.9681, 0.2758, 0.0045], ["Ge", 0.2632, 0.9764, 0.0078], ["Ge", 0.0392, 0.7035, 0.9988], ["Ge", 0.2471, 0.5029, 0.009], ["Ge", 0.4507, 0.2993, 0.0025], ["Ge", 0.7972, 0.9868, 0.9805], ["Ge", 0.4864, 0.779, 0.9989], ["Ge", 0.775, 0.4929, 0.9991], ["O", 0.5159, 0.7538, 0.9494], ["O", 0.0451, 0.5877, 0.7109], ["O", 0.5193, 0.0208, 0.8183], ["O", 0.0824, 0.5157, 0.4501], ["Nb", 0.1216, 0.9899, 0.6966], ["O", 0.5202, 0.2839, 0.5114], ["O", 0.644, 0.6192, 0.4324], ["O", 0.1472, 0.5986, 0.9827], ["O", 0.3572, 0.8631, 0.9933], ["O", 0.685, 0.5965, 0.8229], ["Nb", 0.8145, 0.7133, 0.9292], ["O", 0.785, 0.0938, 0.6755], ["O", 0.4566, 0.844, 0.8688], ["O", 0.1861, 0.9677, 0.7471], ["Nb", 0.5258, 0.5441, 0.8128], ["O", 0.8825, 0.3531, 0.429], ["Ta", 0.3091, 0.3379, 0.7759], ["O", 0.3643, 0.2925, 0.8226], ["Ta", 0.9178, 0.6091, 0.666], ["O", 0.9554, 0.9741, 0.4576], ["O", 0.6407, 0.0102, 0.8856], ["O", 0.9462, 0.4014, 0.8898], ["Nb", 0.7765, 0.0949, 0.5642], ["O", 0.505, 0.9943, 0.9412], ["O", 0.6476, 0.8389, 0.8179], ["Nb", 0.0709, 0.68, 0.4604], ["O", 0.8503, 0.6984, 0.7104], ["Nb", 0.0856, 0.5386, 0.7692], ["O", 0.7746, 0.5507, 0.6405], ["O", 0.3823, 0.9025, 0.596], ["O", 0.0424, 0.0298, 0.8126], ["O", 0.6248, 0.4512, 0.6954], ["Nb", 0.8343, 0.2773, 0.8764], ["O", 0.9586, 0.1587, 0.8933], ["O", 0.6931, 0.3769, 0.7642], ["O", 0.9592, 0.7227, 0.637], ["O", 0.2282, 0.7318, 0.4546], ["O", 0.5828, 0.7475, 0.6855], ["O", 0.7506, 0.858, 0.9514], ["O", 0.7059, 0.2577, 0.9059], ["O", 0.5187, 0.094, 0.4441], ["Nb", 0.9546, 0.7749, 0.7427], ["O", 0.7116, 0.3009, 0.6401], ["O", 0.205, 0.4556, 0.7345], ["O", 0.899, 0.9273, 0.7518], ["Ta", 0.5577, 0.8632, 0.9096], ["O", 0.7388, 0.2375, 0.5393], ["O", 0.1802, 0.9559, 0.6463], ["O", 0.6113, 0.4255, 0.5833], ["O", 0.7592, 0.7276, 0.5096], ["Nb", 0.681, 0.0064, 0.827], ["O", 0.5156, 0.2403, 0.9618], ["Nb", 0.1999, 0.0399, 0.795], ["O", 0.1889, 0.4325, 0.8015], ["O", 0.7273, 0.0558, 0.7795], ["O", 0.5955, 0.5059, 0.5003], ["O", 0.8739, 0.5792, 0.4543], ["Ta", 0.342, 0.2303, 0.672], ["O", 0.4792, 0.8801, 0.7551], ["O", 0.0494, 0.9594, 0.8935], ["O", 0.47, 0.4292, 0.7732], ["O", 0.6427, 0.1966, 0.7181], ["O", 0.0148, 0.7406, 0.418], ["O", 0.9872, 0.0739, 0.7038], ["Ta", 0.9505, 0.0228, 0.8571], ["Nb", 0.3481, 0.9695, 0.6382], ["Nb", 0.4966, 0.2582, 0.4597], ["Nb", 0.4289, 0.6641, 0.6737], ["O", 0.4511, 0.6901, 0.8048], ["O", 0.7548, 0.5829, 0.9559], ["Nb", 0.5671, 0.3377, 0.7278], ["O", 0.471, 0.4965, 0.8554], ["O", 0.2239, 0.193, 0.7725], ["O", 0.7961, 0.4678, 0.5236], ["O", 0.3888, 0.8886, 0.4275], ["O", 0.7992, 0.9704, 0.5249], ["Nb", 0.6436, 0.4562, 0.6393], ["O", 0.3522, 0.1413, 0.6269], ["O", 0.7139, 0.0991, 0.96], ["O", 0.6929, 0.9443, 0.7177], ["O", 0.3433, 0.4011, 0.9839], ["O", 0.0336, 0.5521, 0.8258], ["Nb", 0.1677, 0.5035, 0.6792], ["Ta", 0.3075, 0.226, 0.8738], ["Ta", 0.0659, 0.413, 0.8514], ["O", 0.9431, 0.0028, 0.9628], ["O", 0.0906, 0.7013, 0.7709], ["O", 0.9838, 0.3004, 0.8223], ["Ta", 0.6454, 0.1537, 0.6559], ["O", 0.5054, 0.5543, 0.6395], ["O", 0.2429, 0.3582, 0.6634], ["O", 0.2083, 0.3689, 0.8751], ["O", 0.129, 0.1224, 0.4284], ["O", 0.8086, 0.127, 0.8451], ["O", 0.417, 0.5986, 0.7177], ["Ta", 0.5841, 0.1364, 0.9264], ["O", 0.8367, 0.9058, 0.8476], ["O", 0.5174, 0.0265, 0.6691], ["O", 0.6816, 0.759, 0.8908], ["O", 0.8703, 0.7293, 0.7937], ["O", 0.91, 0.1143, 0.5849], ["O", 0.047, 0.222, 0.9651], ["O", 0.0341, 0.4888, 0.6483], ["O", 0.2049, 0.162, 0.9106], ["O", 0.2618, 0.1027, 0.8421], ["O", 0.7714, 0.8323, 0.4431], ["O", 0.1893, 0.0065, 0.965], ["Ta", 0.5439, 0.8923, 0.7058], ["O", 0.7675, 0.355, 0.8338], ["Nb", 0.6499, 0.3822, 0.5346], ["O", 0.8699, 0.209, 0.754], ["O", 0.6632, 0.0859, 0.6058], ["O", 0.8713, 0.3811, 0.9824], ["Ta", 0.8426, 0.34, 0.784], ["O", 0.9588, 0.7302, 0.9553], ["O", 0.2599, 0.1079, 0.6952], ["O", 0.8766, 0.6778, 0.8792], ["O", 0.33, 0.2414, 0.4498], ["O", 0.9906, 0.7697, 0.5003], ["Nb", 0.7788, 0.7274, 0.8364], ["Nb", 0.8187, 0.0604, 0.7295], ["O", 0.0553, 0.8367, 0.7041], ["Ta", 0.0739, 0.0822, 0.9365], ["O", 0.9362, 0.4606, 0.7631], ["Nb", 0.8611, 0.8686, 0.4874], ["O", 0.475, 0.4135, 0.4372], ["O", 0.3847, 0.8416, 0.6773], ["O", 0.2608, 0.6183, 0.6588], ["O", 0.4589, 0.1951, 0.8911], ["O", 0.3965, 0.2839, 0.7276], ["Ta", 0.4541, 0.8602, 0.8107], ["O", 0.2971, 0.905, 0.8086], ["Ta", 0.743, 0.5826, 0.4879], ["O", 0.5079, 0.2741, 0.6659], ["O", 0.6647, 0.272, 0.4469]]}, "structure_after_r2scan": {"lattice_angstrom": [[11.361, 0.0, 0.0], [0.0, 11.361, 0.0], [0.0, 0.0, 34.881]], "sites_fractional": [["Ge", 0.01, 0.0247, 0.4114], ["Ge", 0.232, 0.2154, 0.4075], ["Ge", 0.9793, 0.4685, 0.4054], ["Ge", 0.2738, 0.7834, 0.4103], ["Ge", 0.4733, 0.9912, 0.4051], ["Ge", 0.7591, 0.2832, 0.4048], ["Ge", 0.531, 0.5172, 0.4042], ["Ge", 0.7276, 0.7345, 0.4041], ["Ge", 0.1265, 0.3653, 0.3682], ["Ge", 0.3664, 0.1202, 0.3624], ["Ge", 0.12, 0.8797, 0.3708], ["Ge", 0.3754, 0.6312, 0.3709], ["Ge", 0.6337, 0.3874, 0.3602], ["Ge", 0.8677, 0.1267, 0.37], ["Ge", 0.6147, 0.8755, 0.3665], ["Ge", 0.8798, 0.625, 0.368], ["Ge", 0.9978, 0.246, 0.3266], ["Ge", 0.2428, 0.9943, 0.3244], ["Ge", 0.0021, 0.7527, 0.3268], ["Ge", 0.2507, 0.499, 0.3285], ["Ge", 0.4994, 0.2513, 0.3257], ["Ge", 0.7487, 0.999, 0.3272], ["Ge", 0.4954, 0.7483, 0.3256], ["Ge", 0.7593, 0.5098, 0.3227], ["Ge", 0.125, 0.125, 0.285], ["Ge", 0.375, 0.375, 0.285], ["Ge", 0.125, 0.625, 0.285], ["Ge", 0.375, 0.875, 0.285], ["Ge", 0.625, 0.125, 0.285], ["Ge", 0.875, 0.375, 0.285], ["Ge", 0.625, 0.625, 0.285], ["Ge", 0.875, 0.875, 0.285], ["Ge", 0.0, 0.0, 0.2443], ["Ge", 0.25, 0.25, 0.2443], ["Ge", 0.0, 0.5, 0.2443], ["Ge", 0.25, 0.75, 0.2443], ["Ge", 0.5, 0.0, 0.2443], ["Ge", 0.75, 0.25, 0.2443], ["Ge", 0.5, 0.5, 0.2443], ["Ge", 0.75, 0.75, 0.2443], ["Ge", 0.125, 0.375, 0.2036], ["Ge", 0.375, 0.125, 0.2036], ["Ge", 0.125, 0.875, 0.2036], ["Ge", 0.375, 0.625, 0.2036], ["Ge", 0.625, 0.375, 0.2036], ["Ge", 0.875, 0.125, 0.2036], ["Ge", 0.625, 0.875, 0.2036], ["Ge", 0.875, 0.625, 0.2036], ["Ge", 0.0, 0.25, 0.1628], ["Ge", 0.25, 0.0, 0.1628], ["Ge", 0.0, 0.75, 0.1628], ["Ge", 0.25, 0.5, 0.1628], ["Ge", 0.5, 0.25, 0.1628], ["Ge", 0.75, 0.0, 0.1628], ["Ge", 0.5, 0.75, 0.1628], ["Ge", 0.75, 0.5, 0.1628], ["Ge", 0.125, 0.125, 0.1221], ["Ge", 0.375, 0.375, 0.1221], ["Ge", 0.125, 0.625, 0.1221], ["Ge", 0.375, 0.875, 0.1221], ["Ge", 0.625, 0.125, 0.1221], ["Ge", 0.875, 0.375, 0.1221], ["Ge", 0.625, 0.625, 0.1221], ["Ge", 0.875, 0.875, 0.1221], ["Ge", 0.9962, 0.0012, 0.0805], ["Ge", 0.2485, 0.247, 0.0823], ["Ge", 0.0013, 0.4977, 0.084], ["Ge", 0.2523, 0.7479, 0.0827], ["Ge", 0.5077, 0.0016, 0.0784], ["Ge", 0.7456, 0.2493, 0.0787], ["Ge", 0.5037, 0.5025, 0.0815], ["Ge", 0.7491, 0.7536, 0.0792], ["Ge", 0.1205, 0.3721, 0.0438], ["Ge", 0.3744, 0.1319, 0.0397], ["Ge", 0.1212, 0.8647, 0.0427], ["Ge", 0.3839, 0.6317, 0.0417], ["Ge", 0.6215, 0.3845, 0.0367], ["Ge", 0.8682, 0.1189, 0.0375], ["Ge", 0.6419, 0.8856, 0.0332], ["Ge", 0.8857, 0.6239, 0.0428], ["Ge", 0.9742, 0.275, 0.0031], ["Ge", 0.2645, 0.9746, 0.0075], ["Ge", 0.0427, 0.7032, 0.0008], ["Ge", 0.2496, 0.5019, 0.0095], ["Ge", 0.4532, 0.2984, 0.0008], ["Ge", 0.79, 0.9862, 0.9826], ["Ge", 0.4822, 0.7783, 0.9991], ["Ge", 0.7806, 0.4922, 0.0001], ["O", 0.5211, 0.7484, 0.9499], ["O", 0.038, 0.5886, 0.7072], ["O", 0.5255, 0.9964, 0.818], ["O", 0.0712, 0.5227, 0.4429], ["Nb", 0.1248, 0.9905, 0.6962], ["O", 0.5167, 0.281, 0.5083], ["O", 0.6411, 0.6168, 0.4309], ["O", 0.1489, 0.5991, 0.9836], ["O", 0.3579, 0.8657, 0.9889], ["O", 0.7113, 0.578, 0.8238], ["Nb", 0.8237, 0.7129, 0.9297], ["O", 0.7659, 0.1074, 0.6787], ["O", 0.4712, 0.8236, 0.8685], ["O", 0.2155, 0.9628, 0.7404], ["Nb", 0.5577, 0.5123, 0.8074], ["O", 0.8731, 0.3711, 0.4252], ["Ta", 0.3015, 0.3214, 0.7735], ["O", 0.3587, 0.2831, 0.8205], ["Ta", 0.9199, 0.6237, 0.6603], ["O", 0.9373, 0.9811, 0.4551], ["O", 0.6472, 0.0004, 0.8832], ["O", 0.9339, 0.3918, 0.8839], ["Nb", 0.7607, 0.098, 0.5642], ["O", 0.5089, 0.9865, 0.9383], ["O", 0.6596, 0.8201, 0.8162], ["Nb", 0.0454, 0.6832, 0.4576], ["O", 0.8476, 0.6994, 0.7064], ["Nb", 0.0797, 0.53, 0.7655], ["O", 0.7886, 0.5532, 0.6322], ["O", 0.3996, 0.9009, 0.5953], ["O", 0.0619, 0.0049, 0.8103], ["O", 0.6407, 0.458, 0.6877], ["Nb", 0.8316, 0.2637, 0.8695], ["O", 0.966, 0.1528, 0.887], ["O", 0.6734, 0.4144, 0.7627], ["O", 0.9552, 0.7468, 0.6345], ["O", 0.2067, 0.7316, 0.4533], ["O", 0.5853, 0.7199, 0.6945], ["O", 0.7471, 0.8576, 0.9483], ["O", 0.7085, 0.2402, 0.9012], ["O", 0.5163, 0.088, 0.4424], ["Nb", 0.9538, 0.7655, 0.7407], ["O", 0.7106, 0.3023, 0.6365], ["O", 0.1983, 0.4567, 0.7301], ["O", 0.8973, 0.9149, 0.753], ["Ta", 0.5716, 0.852, 0.9105], ["O", 0.7326, 0.2403, 0.5392], ["O", 0.2003, 0.9472, 0.6499], ["O", 0.6071, 0.4287, 0.5798], ["O", 0.7421, 0.7366, 0.5106], ["Nb", 0.6882, 0.9893, 0.826], ["O", 0.5117, 0.2386, 0.9584], ["Nb", 0.2196, 0.0124, 0.7934], ["O", 0.1694, 0.4028, 0.7956], ["O", 0.7228, 0.0434, 0.7766], ["O", 0.5836, 0.5077, 0.4979], ["O", 0.8685, 0.6084, 0.4577], ["Ta", 0.3242, 0.2425, 0.6688], ["O", 0.4935, 0.8672, 0.7555], ["O", 0.0454, 0.9483, 0.8934], ["O", 0.4567, 0.4156, 0.7708], ["O", 0.6141, 0.2241, 0.7173], ["O", 0.0008, 0.7553, 0.4157], ["O", 0.9774, 0.0611, 0.7054], ["Ta", 0.961, 0.0106, 0.8538], ["Nb", 0.3672, 0.9618, 0.6385], ["Nb", 0.4943, 0.2531, 0.4565], ["Nb", 0.4449, 0.6446, 0.6723], ["O", 0.4817, 0.6629, 0.8035], ["O", 0.763, 0.5849, 0.9566], ["Nb", 0.5439, 0.3665, 0.7206], ["O", 0.5092, 0.4563, 0.8495], ["O", 0.2355, 0.1692, 0.7712], ["O", 0.7859, 0.4712, 0.5195], ["O", 0.3809, 0.8843, 0.4274], ["O", 0.7849, 0.9784, 0.5244], ["Nb", 0.6569, 0.4589, 0.6329], ["O", 0.3529, 0.132, 0.6295], ["O", 0.7064, 0.0972, 0.9605], ["O", 0.7067, 0.9266, 0.7122], ["O", 0.3452, 0.4012, 0.9832], ["O", 0.0394, 0.5447, 0.8233], ["Nb", 0.17, 0.5162, 0.6759], ["Ta", 0.3066, 0.2105, 0.8708], ["Ta", 0.0582, 0.4001, 0.8465], ["O", 0.9327, 0.0057, 0.9602], ["O", 0.0971, 0.6903, 0.7675], ["O", 0.963, 0.2972, 0.8169], ["Ta", 0.6308, 0.1635, 0.6558], ["O", 0.5174, 0.5691, 0.6324], ["O", 0.2422, 0.3769, 0.6541], ["O", 0.1971, 0.3492, 0.8705], ["O", 0.1196, 0.1249, 0.4276], ["O", 0.8165, 0.109, 0.8407], ["O", 0.4326, 0.5288, 0.707], ["Ta", 0.5838, 0.1313, 0.925], ["O", 0.845, 0.8941, 0.845], ["O", 0.5191, 0.0223, 0.6725], ["O", 0.6934, 0.7483, 0.8891], ["O", 0.8831, 0.7164, 0.7924], ["O", 0.8927, 0.1124, 0.5863], ["O", 0.0434, 0.2225, 0.961], ["O", 0.0446, 0.5154, 0.6416], ["O", 0.2041, 0.1427, 0.9061], ["O", 0.2797, 0.0801, 0.8386], ["O", 0.7541, 0.8345, 0.4425], ["O", 0.1798, 0.0089, 0.9665], ["Ta", 0.5521, 0.877, 0.7067], ["O", 0.7448, 0.3291, 0.8276], ["Nb", 0.6426, 0.3859, 0.53], ["O", 0.8414, 0.2157, 0.7489], ["O", 0.645, 0.0916, 0.6069], ["O", 0.8765, 0.3819, 0.9827], ["Ta", 0.8208, 0.3457, 0.7784], ["O", 0.963, 0.7371, 0.9572], ["O", 0.2091, 0.1469, 0.6907], ["O", 0.8921, 0.6728, 0.8804], ["O", 0.327, 0.2382, 0.4471], ["O", 0.9763, 0.7829, 0.4987], ["Nb", 0.7951, 0.7127, 0.8367], ["Nb", 0.8185, 0.0487, 0.7288], ["O", 0.0563, 0.837, 0.7051], ["Ta", 0.0668, 0.0771, 0.9356], ["O", 0.9275, 0.4607, 0.7594], ["Nb", 0.8461, 0.8758, 0.4863], ["O", 0.4727, 0.4085, 0.4345], ["O", 0.4069, 0.8279, 0.6753], ["O", 0.2693, 0.6357, 0.6623], ["O", 0.4573, 0.1854, 0.8886], ["O", 0.3777, 0.2847, 0.7218], ["Ta", 0.471, 0.8318, 0.8121], ["O", 0.3104, 0.8742, 0.8057], ["Ta", 0.7324, 0.5957, 0.4861], ["O", 0.4953, 0.2881, 0.6618], ["O", 0.6633, 0.2681, 0.4446]]}, "definitions": "The barrier for holes is the channel's valence edge less the insulator's, and that for electrons is the insulator's conduction edge less the channel's. By our own rule, the glass's valence edge passes over one filled level for every 20 anions, which in oxides usually puts it 0.2 to 0.7 eV under the highest, and with nitrogen can put it further. Its conduction edge passes over up to as many empty levels that are spread over fewer than ten atoms.", "run_times": ["r²SCAN and HSE06 on the channel's crystal in our DFT code (8 atoms): 44 s on 16 vCPUs (Intel Xeon).", "melt, quench and vibrations of the glass with PET-MAD, 6 runs (98 atoms): 1,903 to 2,252 s each on 4 vCPUs (AMD EPYC).", "r²SCAN relaxation of the glass in our DFT code, 6 runs (98 atoms): 242 to 1,054 s each on 16 vCPUs (AMD EPYC, Intel Xeon).", "levels of the glass in our DFT code, once with HSE06 and twice with dielectric-dependent PBE0, 6 runs (98 atoms): 221 to 472 s each on 16 vCPUs (AMD EPYC, Intel Xeon).", "melt and quench of the insulator on the channel with PET-MAD, 10 runs (223 atoms): 529 to 1,405 s each on 16 vCPUs (AMD EPYC, Intel Xeon).", "r²SCAN relaxation of the stack in our DFT code, 10 runs (223 atoms): 254 to 591 s each on 16 vCPUs (AMD EPYC, Intel Xeon)."]}